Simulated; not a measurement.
{"formula": "ScZn2In", "space_group": "Cmcm", "property": "optical response and colour of a metal", "method": {"name": "r²SCAN", "program": "dft", "known_error": "In our tests on 21 metals, its reflectance near 633 nm missed the measured one by 4 percentage points in the median, but by 19 to 28 in copper, TiN and AuAl₂, and in an earlier test by 38 in VN."}, "notes": ["The spectrum is that of independent particles, without local fields or spin–orbit coupling. The free electrons' damping isn't calculated, but taken as 0.1 eV. The transitions between bands are smeared by 0.1 eV, and their lifetimes, which would smooth peaks and dips, are left out.", "A reflectance is a flat surface's at normal incidence, and the colour is that of its mirror reflection in daylight. They and ε are means over polarisations. The film is free-standing and has that mean ε, and the sunlight is AM1.5G. The sphere is far smaller than the wavelength, and a value for a range is a mean over photon energy.", "The lowest plasmon is taken as the first energy at which ε₁ rises through zero with an ε₂ under 2, or under 5 if that zero is sharp. The strongest peak of energy loss can lie far higher. Over 8 eV ε₁ often grazes zero, so the plasmon can be many eV wide, and another zero could have counted. Its energy hasn't been tested against measurement."], "structure": {"cell": {"a": 6.017, "b": 10.604, "c": 4.556}, "sites": [["Sc", "4c", 0, 0.1683, 0.25], ["Zn", "8g", 0.2331, 0.9232, 0.25], ["In", "4c", 0, 0.6533, 0.25]], "relaxed_in": "r²SCAN", "starting_structure": "a calculated one from the Open Quantum Materials Database"}, "values": {"unscreened_plasma_energy_of_free_electrons_eV": 4.82, "polarisation_of_plasmon_and_onset": "none, as they are those of the mean ε", "lowest_plasmon_eV": 13.08, "interband_onset_eV": null, "reflectance_percent": {"450 nm": 56, "550 nm": 62, "633 nm": 60, "650 nm": 60}, "permittivity_at_633_nm": {"ε1": -2.7, "ε2": 22}, "interband_ε2": {"0.5 eV": 47, "0.75 eV": 44, "1 eV": 34, "1.25 eV": 32, "1.5 eV": 28, "2 eV": 22, "3 eV": 12, "5 eV": 10}, "plasmonic_quality_−ε1/ε2_at_633_nm": 0.12, "colour_CIELAB": {"L*": 82, "a*": -3, "b*": 5, "C*": 5}, "sunlight_absorbed_by_an_opaque_piece_percent": 38, "daylight_through_a_10_nm_film_percent": 21, "width_of_hyperbolic_range_eV": 0.0, "absorption_of_a_small_sphere_in_water_um2_per_um3": {"400 to 700 nm": 16, "700 to 1350 nm": 4.8}, "mean_interband_ε2_from_800_to_2500_nm": 37}, "ground_state": {"method": "r²SCAN", "program": "dft", "energy_above_hull_meV_per_atom": 56, "magnetic_order": "none"}, "notes_on_the_results": {"notes": ["The free electrons' plasma energy is 4.82 eV (4.9 along a, 4.8 along b and 4.8 along c). The mean ε₁ first rises through zero at 3.32 eV, but with an ε₂ of 13 that is too damped to count as a plasmon. The lowest zero that is sharp, or has little loss, is the plasmon at 13.08 eV.", "Up to 8 eV, the mean ε₂ of the transitions between bands has a local peak of 15 at 3.8 eV. It is already over 1 at 0.3 eV, the lowest energy that is looked at, so no onset is given. A clear window, in which it stays under 1 just above the plasmon, is looked for only where the plasmon lies under 5 eV.", "At 633 nm, by axis, ε is −6.0 + 24i along a, −12 + 21i along b and 10 + 21i along c. Depending on the polarisation, it reflects 62% along a, 67% along b and 50% along c, a contrast of 17 points.", "Between 0.5 and 5 eV, a small sphere of it in water absorbs with its most prominent peak at 2.93 eV, where its cross-section for each volume is 28 μm² per μm³ and ε is −2.0 + 8.2i for the polarisation that absorbs most. By 5 eV that cross-section has risen further, to 48. The sphere's plasmon needs ε₁ near −3.5 and a small ε₂.", "From 1.22 eV to 2.62 eV, ε₁ is negative for one polarisation and positive for another, and that is the widest of several such stretches. But to count as hyperbolic it has to be larger in size than ε₂ in both, and no such range is 0.05 eV wide. Within that stretch it comes nearest at 2.00 eV, where ε is −6.0 + 24i along a, −12 + 20i along b and 11 + 22i along c."]}, "run_times": {"this_property": ["r²SCAN single point with independent-particle optics (8 atoms, 420 k-points, 210-point k-mesh for the optics, 103 bands, k·p interpolation between the k-points): 53 s on 4 vCPUs (AMD EPYC)."]}}